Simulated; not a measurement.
{"material": "amorphous Ge₀.₇Y₀.₃O₁.₈₅ on GaN", "family": "amorphous insulators on GaN and silicon carbide", "design": {"channel": "GaN", "host": "Ge", "guest": "Y", "share": 0.3, "nitrogen": 0}, "what": "one periodic stack of amorphous Ge₀.₇Y₀.₃O₁.₈₅ and GaN(0001), with two interfaces", "formula": "Ga120Y12Ge28H18N120O83", "method": "Quenched from the melt with the learned potential PET-MAD, and partly relaxed in r²SCAN with the channel's inner planes held. The barriers use this stack's line-up, HSE06 edges for the channel, and dielectric-dependent PBE0 edges for the vibrating glass. The channel is two mirrored halves, whose backs are capped with hydrogen and face each other across a gap.", "check_against_measurements": {"summary": "Barriers for holes were compared with 18 photoemission values from three groups, mostly of simple oxides on GaN. A change of insulator within one group's values was 0.63 eV off, against 1.03 eV for predicting no change, but among the metal oxides alone it was hardly better than predicting no change. Barriers for electrons failed the same check (1.6 eV off, no better than no change), and oxynitrides, the interface's own dipole and the other properties are unchecked.", "properties": {"barrier for holes": {"bar": "missed, with an error in a change of 0.63 eV, where 0.5 was allowed and predicting no change gives 1.03", "least_change_taken_as_resolved": "0.65 eV"}}, "failed": {"barrier for electrons": "an error in a change of 1.63 eV, against a bar of 0.50 and 1.60 for predicting no change"}}, "known_limit": "Against 12 measured cases on GaN and SiC, ten of this method's conduction edges were within about 0.8 eV, as often high as low. MgO's was about 3 eV too low, and that of an oxide of Al and Ti 1.5 eV too high. So a change in the barrier for electrons between insulators was no better than predicting none.", "caveats": ["By our own rule, a cell is partly crystallised if its cations' strongest Bragg peak is over half a perfect crystal's. Glassy ones have 0.15 to 0.4 of it, and some lie between.", "The hybrid's gaps of these glasses can miss those of real films by about 2 eV either way. Silica's is 9.9 eV against a measured 8.9 (Afanas'ev and Stesmans, 2000), and MgO's barriers on GaN are 2.3 eV for holes and 0.1 for electrons, against a measured 1.2 and 2.8 (Supardan and colleagues, 2019)."], "quench_ps": 14.1, "partly_crystallised": false, "strongest_bragg_peak_of_the_cations": 0.246, "barriers_ev": {"electrons": 1.593, "holes": 1.323}, "r2scan_gap_at_one_k_point_ev": 2.337, "largest_force_left_ev_angstrom": 0.086, "structure_from_learned_potential": {"lattice_angstrom": [[9.567, 5.524, 0.0], [-9.567, 5.524, 0.0], [0.0, 0.0, 46.341]], "sites_fractional": [["Ga", 0.0005, 0.5084, 0.6057], ["Ga", 0.169, 0.836, 0.6056], ["Ga", 0.9931, 0.993, 0.6076], ["Ga", 0.1735, 0.3377, 0.604], ["Ga", 0.3332, 0.6741, 0.6047], ["Ga", 0.3284, 0.1658, 0.6057], ["Ga", 0.5054, 0.5017, 0.6023], ["Ga", 0.6646, 0.8321, 0.6052], ["Ga", 0.4983, 0.0022, 0.6034], ["Ga", 0.6656, 0.3305, 0.6037], ["Ga", 0.835, 0.6659, 0.6057], ["Ga", 0.8365, 0.1719, 0.6053], ["N", 0.1683, 0.671, 0.5907], ["N", 0.332, 0.003, 0.591], ["N", 0.1589, 0.1628, 0.5922], ["N", 0.3387, 0.5077, 0.5916], ["N", 0.5017, 0.836, 0.5911], ["N", 0.4962, 0.3296, 0.5909], ["N", 0.6718, 0.6705, 0.5908], ["N", 0.8322, 0.0008, 0.5926], ["N", 0.6672, 0.1661, 0.5909], ["N", 0.8311, 0.4994, 0.5908], ["N", 0.0007, 0.8323, 0.5923], ["N", 0.0059, 0.3402, 0.5922], ["Ga", 0.1667, 0.6672, 0.5492], ["Ga", 0.3327, 0.0003, 0.5492], ["Ga", 0.1651, 0.1654, 0.5498], ["Ga", 0.3339, 0.5015, 0.5491], ["Ga", 0.5005, 0.8335, 0.5491], ["Ga", 0.4992, 0.3319, 0.549], ["Ga", 0.6683, 0.6678, 0.549], ["Ga", 0.8337, 0.0002, 0.55], ["Ga", 0.667, 0.1666, 0.549], ["Ga", 0.8334, 0.5003, 0.5492], ["Ga", 0.0003, 0.8332, 0.5499], ["Ga", 0.0008, 0.3347, 0.5498], ["N", 0.0, 0.5, 0.5356], ["N", 0.1667, 0.8333, 0.5356], ["N", 0.0, 0.0, 0.5356], ["N", 0.1667, 0.3333, 0.5356], ["N", 0.3333, 0.6667, 0.5356], ["N", 0.3333, 0.1667, 0.5356], ["N", 0.5, 0.5, 0.5356], ["N", 0.6667, 0.8333, 0.5356], ["N", 0.5, 0.0, 0.5356], ["N", 0.6667, 0.3333, 0.5356], ["N", 0.8333, 0.6667, 0.5356], ["N", 0.8333, 0.1667, 0.5356], ["Ga", 0.0, 0.5, 0.4934], ["Ga", 0.1667, 0.8333, 0.4934], ["Ga", 0.0, 0.0, 0.4934], ["Ga", 0.1667, 0.3333, 0.4934], ["Ga", 0.3333, 0.6667, 0.4934], ["Ga", 0.3333, 0.1667, 0.4934], ["Ga", 0.5, 0.5, 0.4934], ["Ga", 0.6667, 0.8333, 0.4934], ["Ga", 0.5, 0.0, 0.4934], ["Ga", 0.6667, 0.3333, 0.4934], ["Ga", 0.8333, 0.6667, 0.4934], ["Ga", 0.8333, 0.1667, 0.4934], ["N", 0.1667, 0.6667, 0.4796], ["N", 0.3333, 1.0, 0.4796], ["N", 0.1667, 0.1667, 0.4796], ["N", 0.3333, 0.5, 0.4796], ["N", 0.5, 0.8333, 0.4796], ["N", 0.5, 0.3333, 0.4796], ["N", 0.6667, 0.6667, 0.4796], ["N", 0.8333, 1.0, 0.4796], ["N", 0.6667, 0.1667, 0.4796], ["N", 0.8333, 0.5, 0.4796], ["N", 0.0, 0.8333, 0.4796], ["N", 1.0, 0.3333, 0.4796], ["Ga", 0.1667, 0.6667, 0.4373], ["Ga", 0.3333, 1.0, 0.4373], ["Ga", 0.1667, 0.1667, 0.4373], ["Ga", 0.3333, 0.5, 0.4373], ["Ga", 0.5, 0.8333, 0.4373], ["Ga", 0.5, 0.3333, 0.4373], ["Ga", 0.6667, 0.6667, 0.4373], ["Ga", 0.8333, 1.0, 0.4373], ["Ga", 0.6667, 0.1667, 0.4373], ["Ga", 0.8333, 0.5, 0.4373], ["Ga", 0.0, 0.8333, 0.4373], ["Ga", 1.0, 0.3333, 0.4373], ["N", 0.0, 0.5, 0.4235], ["N", 0.1667, 0.8333, 0.4235], ["N", 0.0, 0.0, 0.4235], ["N", 0.1667, 0.3333, 0.4235], ["N", 0.3333, 0.6667, 0.4235], ["N", 0.3333, 0.1667, 0.4235], ["N", 0.5, 0.5, 0.4235], ["N", 0.6667, 0.8333, 0.4235], ["N", 0.5, 0.0, 0.4235], ["N", 0.6667, 0.3333, 0.4235], ["N", 0.8333, 0.6667, 0.4235], ["N", 0.8333, 0.1667, 0.4235], ["Ga", 0.0, 0.5, 0.3813], ["Ga", 0.1667, 0.8333, 0.3813], ["Ga", 0.0, 0.0, 0.3813], ["Ga", 0.1667, 0.3333, 0.3813], ["Ga", 0.3333, 0.6667, 0.3813], ["Ga", 0.3333, 0.1667, 0.3813], ["Ga", 0.5, 0.5, 0.3813], ["Ga", 0.6667, 0.8333, 0.3813], ["Ga", 0.5, 0.0, 0.3813], ["Ga", 0.6667, 0.3333, 0.3813], ["Ga", 0.8333, 0.6667, 0.3813], ["Ga", 0.8333, 0.1667, 0.3813], ["N", 0.1667, 0.6667, 0.3675], ["N", 0.3333, 1.0, 0.3675], ["N", 0.1667, 0.1667, 0.3675], ["N", 0.3333, 0.5, 0.3675], ["N", 0.5, 0.8333, 0.3675], ["N", 0.5, 0.3333, 0.3675], ["N", 0.6667, 0.6667, 0.3675], ["N", 0.8333, 1.0, 0.3675], ["N", 0.6667, 0.1667, 0.3675], ["N", 0.8333, 0.5, 0.3675], ["N", 0.0, 0.8333, 0.3675], ["N", 1.0, 0.3333, 0.3675], ["H", 0.3333, 1.0, 0.3455], ["H", 0.1667, 0.1667, 0.3455], ["H", 0.3333, 0.5, 0.3455], ["H", 0.5, 0.8333, 0.3455], ["H", 0.6667, 0.6667, 0.3455], ["H", 0.6667, 0.1667, 0.3455], ["H", 0.8333, 0.5, 0.3455], ["H", 0.0, 0.8333, 0.3455], ["H", 1.0, 0.3333, 0.3455], ["Ga", 0.0001, 0.4961, 0.0021], ["Ga", 0.1681, 0.8284, 0.0048], ["Ga", 0.0015, 0.9964, 0.998], ["Ga", 0.1682, 0.3337, 0.999], ["Ga", 0.3275, 0.6622, 0.9977], ["Ga", 0.332, 0.1604, 0.0001], ["Ga", 0.4977, 0.4931, 0.9973], ["Ga", 0.6677, 0.8349, 0.9985], ["Ga", 0.4993, 0.9994, 0.002], ["Ga", 0.6674, 0.3274, 0.0026], ["Ga", 0.8342, 0.6614, 0.9989], ["Ga", 0.8424, 0.1644, 0.0026], ["N", 0.1652, 0.6602, 0.0153], ["N", 0.3328, 0.9983, 0.0164], ["N", 0.1654, 0.1666, 0.0128], ["N", 0.3358, 0.5005, 0.0126], ["N", 0.4956, 0.8279, 0.0124], ["N", 0.4998, 0.3286, 0.0133], ["N", 0.6649, 0.663, 0.0111], ["N", 0.836, 0.9929, 0.0146], ["N", 0.6724, 0.1629, 0.0147], ["N", 0.8331, 0.4956, 0.0146], ["N", 0.9978, 0.8286, 0.0139], ["N", 0.0059, 0.3345, 0.0149], ["Ga", 0.1672, 0.6655, 0.0569], ["Ga", 0.3337, 0.0008, 0.0573], ["Ga", 0.1658, 0.1665, 0.0553], ["Ga", 0.334, 0.5004, 0.0551], ["Ga", 0.4992, 0.8318, 0.0552], ["Ga", 0.4993, 0.333, 0.0557], ["Ga", 0.6662, 0.6661, 0.0545], ["Ga", 0.8339, 0.998, 0.0561], ["Ga", 0.6676, 0.1661, 0.0567], ["Ga", 0.8337, 0.5002, 0.0565], ["Ga", 0.9987, 0.8331, 0.0559], ["Ga", 0.0016, 0.3337, 0.0566], ["N", 0.0, 0.5, 0.0699], ["N", 0.1667, 0.8333, 0.0699], ["N", 0.0, 0.0, 0.0699], ["N", 0.1667, 0.3333, 0.0699], ["N", 0.3333, 0.6667, 0.0699], ["N", 0.3333, 0.1667, 0.0699], ["N", 0.5, 0.5, 0.0699], ["N", 0.6667, 0.8333, 0.0699], ["N", 0.5, 0.0, 0.0699], ["N", 0.6667, 0.3333, 0.0699], ["N", 0.8333, 0.6667, 0.0699], ["N", 0.8333, 0.1667, 0.0699], ["Ga", 0.0, 0.5, 0.1121], ["Ga", 0.1667, 0.8333, 0.1121], ["Ga", 0.0, 0.0, 0.1121], ["Ga", 0.1667, 0.3333, 0.1121], ["Ga", 0.3333, 0.6667, 0.1121], ["Ga", 0.3333, 0.1667, 0.1121], ["Ga", 0.5, 0.5, 0.1121], ["Ga", 0.6667, 0.8333, 0.1121], ["Ga", 0.5, 0.0, 0.1121], ["Ga", 0.6667, 0.3333, 0.1121], ["Ga", 0.8333, 0.6667, 0.1121], ["Ga", 0.8333, 0.1667, 0.1121], ["N", 0.1667, 0.6667, 0.1259], ["N", 0.3333, 1.0, 0.1259], ["N", 0.1667, 0.1667, 0.1259], ["N", 0.3333, 0.5, 0.1259], ["N", 0.5, 0.8333, 0.1259], ["N", 0.5, 0.3333, 0.1259], ["N", 0.6667, 0.6667, 0.1259], ["N", 0.8333, 1.0, 0.1259], ["N", 0.6667, 0.1667, 0.1259], ["N", 0.8333, 0.5, 0.1259], ["N", 0.0, 0.8333, 0.1259], ["N", 1.0, 0.3333, 0.1259], ["Ga", 0.1667, 0.6667, 0.1681], ["Ga", 0.3333, 1.0, 0.1681], ["Ga", 0.1667, 0.1667, 0.1681], ["Ga", 0.3333, 0.5, 0.1681], ["Ga", 0.5, 0.8333, 0.1681], ["Ga", 0.5, 0.3333, 0.1681], ["Ga", 0.6667, 0.6667, 0.1681], ["Ga", 0.8333, 1.0, 0.1681], ["Ga", 0.6667, 0.1667, 0.1681], ["Ga", 0.8333, 0.5, 0.1681], ["Ga", 0.0, 0.8333, 0.1681], ["Ga", 1.0, 0.3333, 0.1681], ["N", 0.0, 0.5, 0.1819], ["N", 0.1667, 0.8333, 0.1819], ["N", 0.0, 0.0, 0.1819], ["N", 0.1667, 0.3333, 0.1819], ["N", 0.3333, 0.6667, 0.1819], ["N", 0.3333, 0.1667, 0.1819], ["N", 0.5, 0.5, 0.1819], ["N", 0.6667, 0.8333, 0.1819], ["N", 0.5, 0.0, 0.1819], ["N", 0.6667, 0.3333, 0.1819], ["N", 0.8333, 0.6667, 0.1819], ["N", 0.8333, 0.1667, 0.1819], ["Ga", 0.0, 0.5, 0.2242], ["Ga", 0.1667, 0.8333, 0.2242], ["Ga", 0.0, 0.0, 0.2242], ["Ga", 0.1667, 0.3333, 0.2242], ["Ga", 0.3333, 0.6667, 0.2242], ["Ga", 0.3333, 0.1667, 0.2242], ["Ga", 0.5, 0.5, 0.2242], ["Ga", 0.6667, 0.8333, 0.2242], ["Ga", 0.5, 0.0, 0.2242], ["Ga", 0.6667, 0.3333, 0.2242], ["Ga", 0.8333, 0.6667, 0.2242], ["Ga", 0.8333, 0.1667, 0.2242], ["N", 0.1667, 0.6667, 0.238], ["N", 0.3333, 1.0, 0.238], ["N", 0.1667, 0.1667, 0.238], ["N", 0.3333, 0.5, 0.238], ["N", 0.5, 0.8333, 0.238], ["N", 0.5, 0.3333, 0.238], ["N", 0.6667, 0.6667, 0.238], ["N", 0.8333, 1.0, 0.238], ["N", 0.6667, 0.1667, 0.238], ["N", 0.8333, 0.5, 0.238], ["N", 0.0, 0.8333, 0.238], ["N", 1.0, 0.3333, 0.238], ["H", 0.3333, 1.0, 0.26], ["H", 0.1667, 0.1667, 0.26], ["H", 0.3333, 0.5, 0.26], ["H", 0.5, 0.8333, 0.26], ["H", 0.6667, 0.6667, 0.26], ["H", 0.6667, 0.1667, 0.26], ["H", 0.8333, 0.5, 0.26], ["H", 0.0, 0.8333, 0.26], ["H", 1.0, 0.3333, 0.26], ["O", 0.9501, 0.9284, 0.6464], ["O", 0.8429, 0.1969, 0.644], ["O", 0.8857, 0.516, 0.8386], ["Ge", 0.3411, 0.8518, 0.6619], ["O", 0.892, 0.9826, 0.8532], ["O", 0.4246, 0.8567, 0.9172], ["Y", 0.0285, 0.3806, 0.6656], ["Ge", 0.5812, 0.1627, 0.9404], ["O", 0.3859, 0.3672, 0.6887], ["Ge", 0.2085, 0.0783, 0.7302], ["Y", 0.4166, 0.5789, 0.6715], ["O", 0.6963, 0.111, 0.9262], ["Ge", 0.1747, 0.9795, 0.9475], ["Ge", 0.5319, 0.0987, 0.8364], ["O", 0.2716, 0.648, 0.9585], ["O", 0.5797, 0.2678, 0.8467], ["O", 0.8096, 0.7758, 0.697], ["Ge", 0.834, 0.4813, 0.945], ["Y", 0.8016, 0.3435, 0.7383], ["Ge", 0.1578, 0.3908, 0.8289], ["O", 0.2313, 0.7978, 0.6948], ["O", 0.9076, 0.1689, 0.9659], ["O", 0.2717, 0.0575, 0.8178], ["Ge", 0.9465, 0.4506, 0.8116], ["O", 0.9379, 0.0513, 0.7395], ["Ge", 0.5467, 0.4791, 0.7643], ["O", 0.3057, 0.1398, 0.961], ["O", 0.8595, 0.435, 0.7806], ["O", 0.8209, 0.6406, 0.6465], ["O", 0.4873, 0.4504, 0.8677], ["O", 0.6596, 0.331, 0.6438], ["Y", 0.069, 0.0771, 0.8151], ["O", 0.6487, 0.476, 0.6941], ["Ge", 0.4222, 0.5631, 0.8749], ["O", 0.2947, 0.7004, 0.7411], ["O", 0.6656, 0.8559, 0.7502], ["O", 0.6963, 0.6243, 0.7495], ["O", 0.1824, 0.3117, 0.7952], ["O", 0.7524, 0.1472, 0.7554], ["O", 0.9939, 0.5526, 0.7139], ["O", 0.6287, 0.2396, 0.704], ["O", 0.2066, 0.9093, 0.9162], ["O", 0.262, 0.2523, 0.9119], ["O", 0.6915, 0.3233, 0.9616], ["O", 0.1393, 0.6323, 0.9157], ["Y", 0.6015, 0.9351, 0.8921], ["Y", 0.9927, 0.6057, 0.8799], ["Ge", 0.8837, 0.8196, 0.8523], ["O", 0.212, 0.5097, 0.6938], ["O", 0.1487, 0.248, 0.8481], ["O", 0.8787, 0.7134, 0.8798], ["Y", 0.6656, 0.1154, 0.6744], ["O", 0.1046, 0.4208, 0.7492], ["Ge", 0.2632, 0.7275, 0.8165], ["O", 0.0745, 0.1756, 0.6805], ["O", 0.1946, 0.3822, 0.9582], ["O", 0.7354, 0.7181, 0.8306], ["O", 0.8446, 0.0026, 0.7964], ["O", 0.1878, 0.7597, 0.8489], ["O", 0.7898, 0.0014, 0.6878], ["O", 0.3898, 0.01, 0.8613], ["Ge", 0.1516, 0.5592, 0.724], ["Ge", 0.3364, 0.3956, 0.9351], ["O", 0.1673, 0.0407, 0.8709], ["O", 0.8976, 0.2588, 0.7037], ["Ge", 0.795, 0.0223, 0.7621], ["O", 0.531, 0.503, 0.6419], ["O", 0.398, 0.4924, 0.7551], ["O", 0.6394, 0.0324, 0.8481], ["O", 0.1909, 0.2327, 0.7335], ["Ge", 0.2229, 0.3642, 0.7586], ["O", 0.4768, 0.4522, 0.9583], ["Y", 0.6666, 0.4923, 0.8382], ["O", 0.3657, 0.5372, 0.9116], ["Y", 0.6491, 0.8585, 0.8244], ["O", 0.2162, 0.3668, 0.6442], ["O", 0.0188, 0.9714, 0.9583], ["O", 0.5431, 0.3386, 0.7452], ["Y", 0.0461, 0.1595, 0.89], ["O", 0.9711, 0.3202, 0.8284], ["O", 0.554, 0.4548, 0.7999], ["Ge", 0.2061, 0.9359, 0.8479], ["O", 0.3447, 0.7056, 0.6452], ["O", 0.349, 0.1372, 0.7052], ["O", 0.483, 0.9997, 0.6434], ["O", 0.433, 0.7693, 0.814], ["O", 0.4807, 0.9121, 0.6932], ["Ge", 0.1258, 0.4829, 0.9363], ["O", 0.8376, 0.0046, 0.9092], ["Ge", 0.3283, 0.9981, 0.7841], ["Y", 0.3934, 0.2147, 0.8793], ["O", 0.5002, 0.0656, 0.7993], ["O", 0.4815, 0.0337, 0.9646], ["O", 0.1868, 0.8354, 0.9652], ["O", 0.1416, 0.5479, 0.8082], ["O", 0.2204, 0.0609, 0.7677], ["O", 0.5461, 0.74, 0.8693], ["O", 0.0854, 0.9332, 0.7119], ["Ge", 0.2662, 0.7905, 0.9337], ["O", 0.8368, 0.6247, 0.9602], ["O", 0.0085, 0.5342, 0.6443], ["O", 0.9836, 0.4716, 0.9608], ["O", 0.6786, 0.8794, 0.96], ["O", 0.187, 0.8434, 0.6454], ["O", 0.0593, 0.3568, 0.9089], ["Ge", 0.7974, 0.8705, 0.6667], ["O", 0.2897, 0.1495, 0.6447], ["O", 0.2819, 0.5308, 0.8507], ["O", 0.0287, 0.8609, 0.8294], ["O", 0.5362, 0.6853, 0.7055], ["O", 0.3939, 0.9907, 0.7472], ["O", 0.8336, 0.461, 0.9091], ["Ge", 0.669, 0.4841, 0.6571], ["Ge", 0.364, 0.8612, 0.7233], ["Ge", 0.7948, 0.0366, 0.9433], ["O", 0.6474, 0.8063, 0.6455], ["Ge", 0.5079, 0.3036, 0.7076], ["O", 0.2214, 0.8172, 0.7909], ["Y", 0.0175, 0.7556, 0.6833], ["Ge", 0.2478, 0.247, 0.667], ["O", 0.5145, 0.2093, 0.913], ["Ge", 0.6805, 0.7397, 0.7262], ["Ge", 0.9443, 0.1283, 0.7068]]}, "structure_after_r2scan": {"lattice_angstrom": [[9.567, 5.524, 0.0], [-9.567, 5.524, 0.0], [0.0, 0.0, 46.341]], "sites_fractional": [["Ga", 0.0001, 0.5088, 0.6056], ["Ga", 0.1679, 0.8365, 0.6058], ["Ga", 0.9926, 0.9938, 0.6076], ["Ga", 0.1736, 0.3381, 0.604], ["Ga", 0.3327, 0.6757, 0.6049], ["Ga", 0.3277, 0.166, 0.6058], ["Ga", 0.505, 0.5027, 0.6026], ["Ga", 0.6644, 0.833, 0.6052], ["Ga", 0.4981, 0.0033, 0.6036], ["Ga", 0.6653, 0.3318, 0.6042], ["Ga", 0.8347, 0.6667, 0.6059], ["Ga", 0.8353, 0.1719, 0.6054], ["N", 0.1679, 0.672, 0.5907], ["N", 0.3315, 0.0034, 0.591], ["N", 0.1588, 0.1634, 0.5922], ["N", 0.3387, 0.509, 0.5917], ["N", 0.5015, 0.8372, 0.5911], ["N", 0.4958, 0.3305, 0.5911], ["N", 0.6716, 0.6712, 0.5908], ["N", 0.8319, 0.0015, 0.5925], ["N", 0.6667, 0.1676, 0.591], ["N", 0.8306, 0.5003, 0.5909], ["N", 0.0, 0.8331, 0.5924], ["N", 0.0056, 0.3401, 0.5922], ["Ga", 0.1667, 0.6674, 0.5492], ["Ga", 0.3326, 0.0003, 0.5493], ["Ga", 0.1649, 0.1654, 0.5498], ["Ga", 0.3341, 0.5018, 0.5492], ["Ga", 0.5005, 0.8337, 0.5492], ["Ga", 0.4992, 0.3321, 0.5492], ["Ga", 0.6684, 0.668, 0.5491], ["Ga", 0.8336, 0.0003, 0.55], ["Ga", 0.6668, 0.1668, 0.5491], ["Ga", 0.8332, 0.5004, 0.5493], ["Ga", 0.0001, 0.8333, 0.55], ["Ga", 0.0007, 0.3347, 0.5499], ["N", 0.0, 0.5, 0.5356], ["N", 0.1667, 0.8333, 0.5356], ["N", 0.0, 0.0, 0.5356], ["N", 0.1667, 0.3333, 0.5356], ["N", 0.3333, 0.6667, 0.5356], ["N", 0.3333, 0.1667, 0.5356], ["N", 0.5, 0.5, 0.5356], ["N", 0.6667, 0.8333, 0.5356], ["N", 0.5, 0.0, 0.5356], ["N", 0.6667, 0.3333, 0.5356], ["N", 0.8333, 0.6667, 0.5356], ["N", 0.8333, 0.1667, 0.5356], ["Ga", 0.0, 0.5, 0.4934], ["Ga", 0.1667, 0.8333, 0.4934], ["Ga", 0.0, 0.0, 0.4934], ["Ga", 0.1667, 0.3333, 0.4934], ["Ga", 0.3333, 0.6667, 0.4934], ["Ga", 0.3333, 0.1667, 0.4934], ["Ga", 0.5, 0.5, 0.4934], ["Ga", 0.6667, 0.8333, 0.4934], ["Ga", 0.5, 0.0, 0.4934], ["Ga", 0.6667, 0.3333, 0.4934], ["Ga", 0.8333, 0.6667, 0.4934], ["Ga", 0.8333, 0.1667, 0.4934], ["N", 0.1667, 0.6667, 0.4796], ["N", 0.3333, 1.0, 0.4796], ["N", 0.1667, 0.1667, 0.4796], ["N", 0.3333, 0.5, 0.4796], ["N", 0.5, 0.8333, 0.4796], ["N", 0.5, 0.3333, 0.4796], ["N", 0.6667, 0.6667, 0.4796], ["N", 0.8333, 1.0, 0.4796], ["N", 0.6667, 0.1667, 0.4796], ["N", 0.8333, 0.5, 0.4796], ["N", 0.0, 0.8333, 0.4796], ["N", 1.0, 0.3333, 0.4796], ["Ga", 0.1667, 0.6667, 0.4373], ["Ga", 0.3333, 1.0, 0.4373], ["Ga", 0.1667, 0.1667, 0.4373], ["Ga", 0.3333, 0.5, 0.4373], ["Ga", 0.5, 0.8333, 0.4373], ["Ga", 0.5, 0.3333, 0.4373], ["Ga", 0.6667, 0.6667, 0.4373], ["Ga", 0.8333, 1.0, 0.4373], ["Ga", 0.6667, 0.1667, 0.4373], ["Ga", 0.8333, 0.5, 0.4373], ["Ga", 0.0, 0.8333, 0.4373], ["Ga", 1.0, 0.3333, 0.4373], ["N", 0.0, 0.5, 0.4235], ["N", 0.1667, 0.8333, 0.4235], ["N", 0.0, 0.0, 0.4235], ["N", 0.1667, 0.3333, 0.4235], ["N", 0.3333, 0.6667, 0.4235], ["N", 0.3333, 0.1667, 0.4235], ["N", 0.5, 0.5, 0.4235], ["N", 0.6667, 0.8333, 0.4235], ["N", 0.5, 0.0, 0.4235], ["N", 0.6667, 0.3333, 0.4235], ["N", 0.8333, 0.6667, 0.4235], ["N", 0.8333, 0.1667, 0.4235], ["Ga", 0.0, 0.5, 0.3813], ["Ga", 0.1667, 0.8333, 0.3813], ["Ga", 0.0, 0.0, 0.3813], ["Ga", 0.1667, 0.3333, 0.3813], ["Ga", 0.3333, 0.6667, 0.3813], ["Ga", 0.3333, 0.1667, 0.3813], ["Ga", 0.5, 0.5, 0.3813], ["Ga", 0.6667, 0.8333, 0.3813], ["Ga", 0.5, 0.0, 0.3813], ["Ga", 0.6667, 0.3333, 0.3813], ["Ga", 0.8333, 0.6667, 0.3813], ["Ga", 0.8333, 0.1667, 0.3813], ["N", 0.1667, 0.6667, 0.3675], ["N", 0.3333, 1.0, 0.3675], ["N", 0.1667, 0.1667, 0.3675], ["N", 0.3333, 0.5, 0.3675], ["N", 0.5, 0.8333, 0.3675], ["N", 0.5, 0.3333, 0.3675], ["N", 0.6667, 0.6667, 0.3675], ["N", 0.8333, 1.0, 0.3675], ["N", 0.6667, 0.1667, 0.3675], ["N", 0.8333, 0.5, 0.3675], ["N", 0.0, 0.8333, 0.3675], ["N", 1.0, 0.3333, 0.3675], ["H", 0.3333, 1.0, 0.3455], ["H", 0.1667, 0.1667, 0.3455], ["H", 0.3333, 0.5, 0.3455], ["H", 0.5, 0.8333, 0.3455], ["H", 0.6667, 0.6667, 0.3455], ["H", 0.6667, 0.1667, 0.3455], ["H", 0.8333, 0.5, 0.3455], ["H", 0.0, 0.8333, 0.3455], ["H", 1.0, 0.3333, 0.3455], ["Ga", 0.9997, 0.4968, 0.0019], ["Ga", 0.1677, 0.8291, 0.0045], ["Ga", 0.0018, 0.9975, 0.9983], ["Ga", 0.1677, 0.3345, 0.9991], ["Ga", 0.3271, 0.6629, 0.9976], ["Ga", 0.3319, 0.1617, 0.0004], ["Ga", 0.4969, 0.4936, 0.9973], ["Ga", 0.6674, 0.8362, 0.9985], ["Ga", 0.4989, 0.0007, 0.0019], ["Ga", 0.6674, 0.3282, 0.0025], ["Ga", 0.8337, 0.6624, 0.999], ["Ga", 0.8419, 0.1654, 0.0028], ["N", 0.1651, 0.661, 0.0151], ["N", 0.3324, 0.9988, 0.0163], ["N", 0.1653, 0.1677, 0.0132], ["N", 0.3354, 0.5014, 0.0126], ["N", 0.4954, 0.829, 0.0124], ["N", 0.5003, 0.3299, 0.0134], ["N", 0.6645, 0.664, 0.0111], ["N", 0.8361, 0.9941, 0.0147], ["N", 0.6721, 0.1638, 0.0148], ["N", 0.833, 0.4963, 0.0146], ["N", 0.9979, 0.8293, 0.014], ["N", 0.0058, 0.3355, 0.015], ["Ga", 0.1671, 0.6656, 0.0567], ["Ga", 0.3336, 0.0008, 0.0572], ["Ga", 0.1657, 0.1668, 0.0554], ["Ga", 0.3339, 0.5006, 0.055], ["Ga", 0.499, 0.8319, 0.0552], ["Ga", 0.4994, 0.3332, 0.0557], ["Ga", 0.666, 0.6662, 0.0545], ["Ga", 0.834, 0.9983, 0.0561], ["Ga", 0.6675, 0.1662, 0.0566], ["Ga", 0.8337, 0.5003, 0.0564], ["Ga", 0.9987, 0.8331, 0.0559], ["Ga", 0.0017, 0.334, 0.0566], ["N", 0.0, 0.5, 0.0699], ["N", 0.1667, 0.8333, 0.0699], ["N", 0.0, 0.0, 0.0699], ["N", 0.1667, 0.3333, 0.0699], ["N", 0.3333, 0.6667, 0.0699], ["N", 0.3333, 0.1667, 0.0699], ["N", 0.5, 0.5, 0.0699], ["N", 0.6667, 0.8333, 0.0699], ["N", 0.5, 0.0, 0.0699], ["N", 0.6667, 0.3333, 0.0699], ["N", 0.8333, 0.6667, 0.0699], ["N", 0.8333, 0.1667, 0.0699], ["Ga", 0.0, 0.5, 0.1121], ["Ga", 0.1667, 0.8333, 0.1121], ["Ga", 0.0, 0.0, 0.1121], ["Ga", 0.1667, 0.3333, 0.1121], ["Ga", 0.3333, 0.6667, 0.1121], ["Ga", 0.3333, 0.1667, 0.1121], ["Ga", 0.5, 0.5, 0.1121], ["Ga", 0.6667, 0.8333, 0.1121], ["Ga", 0.5, 0.0, 0.1121], ["Ga", 0.6667, 0.3333, 0.1121], ["Ga", 0.8333, 0.6667, 0.1121], ["Ga", 0.8333, 0.1667, 0.1121], ["N", 0.1667, 0.6667, 0.1259], ["N", 0.3333, 1.0, 0.1259], ["N", 0.1667, 0.1667, 0.1259], ["N", 0.3333, 0.5, 0.1259], ["N", 0.5, 0.8333, 0.1259], ["N", 0.5, 0.3333, 0.1259], ["N", 0.6667, 0.6667, 0.1259], ["N", 0.8333, 1.0, 0.1259], ["N", 0.6667, 0.1667, 0.1259], ["N", 0.8333, 0.5, 0.1259], ["N", 0.0, 0.8333, 0.1259], ["N", 1.0, 0.3333, 0.1259], ["Ga", 0.1667, 0.6667, 0.1681], ["Ga", 0.3333, 1.0, 0.1681], ["Ga", 0.1667, 0.1667, 0.1681], ["Ga", 0.3333, 0.5, 0.1681], ["Ga", 0.5, 0.8333, 0.1681], ["Ga", 0.5, 0.3333, 0.1681], ["Ga", 0.6667, 0.6667, 0.1681], ["Ga", 0.8333, 1.0, 0.1681], ["Ga", 0.6667, 0.1667, 0.1681], ["Ga", 0.8333, 0.5, 0.1681], ["Ga", 0.0, 0.8333, 0.1681], ["Ga", 1.0, 0.3333, 0.1681], ["N", 0.0, 0.5, 0.1819], ["N", 0.1667, 0.8333, 0.1819], ["N", 0.0, 0.0, 0.1819], ["N", 0.1667, 0.3333, 0.1819], ["N", 0.3333, 0.6667, 0.1819], ["N", 0.3333, 0.1667, 0.1819], ["N", 0.5, 0.5, 0.1819], ["N", 0.6667, 0.8333, 0.1819], ["N", 0.5, 0.0, 0.1819], ["N", 0.6667, 0.3333, 0.1819], ["N", 0.8333, 0.6667, 0.1819], ["N", 0.8333, 0.1667, 0.1819], ["Ga", 0.0, 0.5, 0.2242], ["Ga", 0.1667, 0.8333, 0.2242], ["Ga", 0.0, 0.0, 0.2242], ["Ga", 0.1667, 0.3333, 0.2242], ["Ga", 0.3333, 0.6667, 0.2242], ["Ga", 0.3333, 0.1667, 0.2242], ["Ga", 0.5, 0.5, 0.2242], ["Ga", 0.6667, 0.8333, 0.2242], ["Ga", 0.5, 0.0, 0.2242], ["Ga", 0.6667, 0.3333, 0.2242], ["Ga", 0.8333, 0.6667, 0.2242], ["Ga", 0.8333, 0.1667, 0.2242], ["N", 0.1667, 0.6667, 0.238], ["N", 0.3333, 1.0, 0.238], ["N", 0.1667, 0.1667, 0.238], ["N", 0.3333, 0.5, 0.238], ["N", 0.5, 0.8333, 0.238], ["N", 0.5, 0.3333, 0.238], ["N", 0.6667, 0.6667, 0.238], ["N", 0.8333, 1.0, 0.238], ["N", 0.6667, 0.1667, 0.238], ["N", 0.8333, 0.5, 0.238], ["N", 0.0, 0.8333, 0.238], ["N", 1.0, 0.3333, 0.238], ["H", 0.3333, 1.0, 0.26], ["H", 0.1667, 0.1667, 0.26], ["H", 0.3333, 0.5, 0.26], ["H", 0.5, 0.8333, 0.26], ["H", 0.6667, 0.6667, 0.26], ["H", 0.6667, 0.1667, 0.26], ["H", 0.8333, 0.5, 0.26], ["H", 0.0, 0.8333, 0.26], ["H", 1.0, 0.3333, 0.26], ["O", 0.9501, 0.9336, 0.6466], ["O", 0.8384, 0.1959, 0.644], ["O", 0.8773, 0.5205, 0.8381], ["Ge", 0.34, 0.8559, 0.6622], ["O", 0.8811, 0.9776, 0.8535], ["O", 0.4255, 0.8591, 0.9173], ["Y", 0.0275, 0.3783, 0.665], ["Ge", 0.5809, 0.165, 0.9401], ["O", 0.3849, 0.3707, 0.6884], ["Ge", 0.2057, 0.0834, 0.7304], ["Y", 0.4119, 0.5803, 0.6714], ["O", 0.6942, 0.1116, 0.9258], ["Ge", 0.1754, 0.9848, 0.9474], ["Ge", 0.5268, 0.0948, 0.8371], ["O", 0.271, 0.6508, 0.9584], ["O", 0.5765, 0.2641, 0.8476], ["O", 0.8054, 0.7788, 0.697], ["Ge", 0.834, 0.4835, 0.945], ["Y", 0.8053, 0.3518, 0.7381], ["Ge", 0.1449, 0.3891, 0.8285], ["O", 0.2309, 0.8064, 0.6951], ["O", 0.9045, 0.1722, 0.9658], ["O", 0.2652, 0.0593, 0.8177], ["Ge", 0.9392, 0.4566, 0.811], ["O", 0.9407, 0.0666, 0.7407], ["Ge", 0.5351, 0.4847, 0.7641], ["O", 0.3041, 0.1447, 0.9615], ["O", 0.8537, 0.4458, 0.7801], ["O", 0.8221, 0.6435, 0.6468], ["O", 0.4744, 0.4429, 0.8671], ["O", 0.6587, 0.3344, 0.6443], ["Y", 0.0595, 0.075, 0.8146], ["O", 0.6486, 0.4799, 0.6946], ["Ge", 0.4103, 0.5563, 0.8746], ["O", 0.2924, 0.7055, 0.7409], ["O", 0.6637, 0.8687, 0.7476], ["O", 0.687, 0.6318, 0.7505], ["O", 0.1698, 0.3114, 0.7948], ["O", 0.7535, 0.158, 0.757], ["O", 0.9928, 0.5631, 0.7142], ["O", 0.625, 0.2433, 0.7053], ["O", 0.2141, 0.9203, 0.9163], ["O", 0.2549, 0.248, 0.9123], ["O", 0.6928, 0.3247, 0.9617], ["O", 0.1384, 0.6368, 0.9154], ["Y", 0.6025, 0.9284, 0.8926], ["Y", 0.9891, 0.602, 0.8795], ["Ge", 0.88, 0.8176, 0.8531], ["O", 0.208, 0.5143, 0.6934], ["O", 0.1323, 0.2441, 0.8473], ["O", 0.8932, 0.7256, 0.8814], ["Y", 0.6627, 0.1212, 0.675], ["O", 0.0971, 0.4251, 0.7485], ["Ge", 0.2584, 0.7288, 0.8161], ["O", 0.0742, 0.1799, 0.6812], ["O", 0.1922, 0.3829, 0.9585], ["O", 0.7287, 0.7122, 0.8325], ["O", 0.8348, 0.9967, 0.7962], ["O", 0.1822, 0.7599, 0.8485], ["O", 0.7893, 0.0059, 0.6882], ["O", 0.3814, 0.0083, 0.8611], ["Ge", 0.1493, 0.5661, 0.7235], ["Ge", 0.3318, 0.3924, 0.9354], ["O", 0.1605, 0.0406, 0.8709], ["O", 0.8953, 0.2637, 0.7034], ["Ge", 0.7916, 0.029, 0.7622], ["O", 0.5318, 0.5079, 0.6421], ["O", 0.3884, 0.5038, 0.7568], ["O", 0.6306, 0.0245, 0.8488], ["O", 0.1951, 0.2417, 0.7337], ["Ge", 0.2154, 0.369, 0.7586], ["O", 0.4737, 0.4521, 0.9583], ["Y", 0.6537, 0.4845, 0.8371], ["O", 0.3591, 0.5328, 0.9117], ["Y", 0.6429, 0.853, 0.8247], ["O", 0.2151, 0.3662, 0.6441], ["O", 0.0184, 0.9739, 0.9586], ["O", 0.5256, 0.3425, 0.7451], ["Y", 0.0413, 0.1592, 0.8898], ["O", 0.9593, 0.3239, 0.828], ["O", 0.5413, 0.4547, 0.7996], ["Ge", 0.1985, 0.936, 0.8474], ["O", 0.3441, 0.7097, 0.6452], ["O", 0.3436, 0.1402, 0.7047], ["O", 0.4822, 0.0035, 0.6435], ["O", 0.4269, 0.7654, 0.814], ["O", 0.4794, 0.917, 0.6934], ["Ge", 0.1268, 0.4873, 0.9361], ["O", 0.8365, 0.0048, 0.9097], ["Ge", 0.3235, 0.0014, 0.7844], ["Y", 0.3875, 0.21, 0.8799], ["O", 0.4943, 0.0643, 0.7999], ["O", 0.4808, 0.0383, 0.9647], ["O", 0.1854, 0.8383, 0.9649], ["O", 0.1341, 0.5497, 0.8081], ["O", 0.2119, 0.0594, 0.7677], ["O", 0.5364, 0.7323, 0.8696], ["O", 0.0792, 0.9393, 0.7123], ["Ge", 0.2661, 0.7947, 0.9334], ["O", 0.8352, 0.6257, 0.9604], ["O", 0.0079, 0.5315, 0.644], ["O", 0.9842, 0.4753, 0.9607], ["O", 0.6779, 0.8821, 0.9602], ["O", 0.1847, 0.844, 0.6454], ["O", 0.0567, 0.359, 0.9092], ["Ge", 0.7973, 0.8764, 0.6668], ["O", 0.2888, 0.1507, 0.6447], ["O", 0.2676, 0.5255, 0.8514], ["O", 0.0222, 0.8614, 0.8291], ["O", 0.5304, 0.6857, 0.7054], ["O", 0.3916, 0.9966, 0.7475], ["O", 0.8316, 0.4623, 0.9091], ["Ge", 0.6691, 0.4887, 0.6576], ["Ge", 0.3637, 0.8674, 0.7236], ["Ge", 0.793, 0.0394, 0.9434], ["O", 0.648, 0.8114, 0.6454], ["Ge", 0.5037, 0.3075, 0.7077], ["O", 0.2183, 0.8199, 0.7906], ["Y", 0.0161, 0.7611, 0.6843], ["Ge", 0.2467, 0.2467, 0.6673], ["O", 0.5145, 0.2168, 0.9135], ["Ge", 0.6758, 0.7449, 0.7258], ["Ge", 0.9427, 0.1335, 0.7071]]}, "definitions": "The barrier for holes is the channel's valence edge less the insulator's, and that for electrons is the insulator's conduction edge less the channel's. By our own rule, the glass's valence edge passes over one filled level for every 20 anions, which in oxides usually puts it 0.2 to 0.7 eV under the highest, and with nitrogen can put it further. Its conduction edge passes over up to as many empty levels that are spread over fewer than ten atoms.", "run_times": ["r²SCAN and HSE06 on the channel's crystal (4 atoms): 11 s on 16 vCPUs (Intel Xeon).", "melt, quench and vibrations of the glass with PET-MAD, 6 runs (114 atoms): 2,127 to 2,451 s each on 4 vCPUs (AMD EPYC).", "r²SCAN relaxation of the glass in the DFT code, 6 runs (114 atoms): 154 to 641 s each on 16 vCPUs (AMD EPYC).", "levels of the glass in the DFT code, once with HSE06 and twice with dielectric-dependent PBE0, 6 runs (114 atoms): 334 to 1,002 s each on 16 vCPUs (AMD EPYC, Intel Xeon).", "melt and quench of the insulator on the channel with PET-MAD, 10 runs (291 atoms): 1,271 to 1,868 s each on 16 vCPUs (AMD EPYC).", "r²SCAN relaxation of the stack in the DFT code, 10 runs (381 atoms): 328 to 844 s each on 16 vCPUs (AMD EPYC, Intel Xeon)."]}